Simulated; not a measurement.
{"what": "The passage of one Nb atom through monolayer h-BN with a single B vacancy whose 3 rim atoms are replaced by O.", "series": ["Metals through monolayer h-BN with a single B vacancy whose 3 rim atoms are replaced by O (the metal changes)", "Nb through openings in monolayer h-BN (the opening changes)"], "method": "Plane-wave PAW DFT in our DFT code, with a smooth cutoff about 540 eV, Gaussian smearing of 0.01 eV, a dipole correction and a search for lower electronic states at each minimum and top. Structures, and every value that names no other method, are from r²SCAN+rVV10 on Γ alone, at its own lattice constant. The values of HSE06+rVV10, rev-vdW-DF2, RPBE are single points at those structures, and not their own minima or saddles. HSE06's rVV10 has our DFT code's own fitted damping. RPBE has no dispersion. The periodic cell is neutral, with one guest, and the sheet free-standing, with no substrate, metal film or field. Energies are static, with no zero-point or thermal terms, and with collinear spin and no spin–orbit coupling.", "search": "The learned potential PET-MAD-S 1.6 proposed the structures: it dropped the atom on up to ten spots of each face (or of one, where they're alike) and put it at 16 random places in the sheet, all within 2.3 Å of the defect's middle, and relaxed 15 ways through, of which 1 had its minima relaxed in DFT. The minima and tops given here were then relaxed in r²SCAN+rVV10, with every atom free and the cell fixed, the tops by a climbing elastic band. The atom was also dropped into the widest channel in r²SCAN+rVV10 itself. The path is the lowest over all those hops, which may be joined through copies by symmetry. Hops that looked far lower than the highest weren't climbed. No path was tried on which the atom stays behind in place of one of the sheet's, so a lower route may exist.", "lab_check": "The barriers are unchecked, as we found no measured one for a metal's passage through a known opening. Against related measurements, mostly on supported sheets or bulk crystals, r²SCAN+rVV10 missed two of our marks. Taking a top under the free atom's energy plus 0.3 eV as passable, it gave 4 of 5 reported outcomes (3 of them inferred with DFT's help), but not the only one that was blocked, Au at bilayer silica. For K on graphene it gave a binding 46% (0.46 eV) stronger, and a height just over 7% lower, than those on graphite, against marks of 25% and 7%. It met our marks on 6 bond lengths in graphene's holes (1.2% off on average; 4 are EXAFS fits of N-doped carbon powders) and on adatoms' sites and magnetism (5 of 6 right, but not Co's site).", "known_errors": "The search can miss a lower path or minimum. A second one, with other random starts and twice the effort, moved 5 of 58 random cases' barriers by over 0.1 eV: one down by 0.4 eV (53%), and four up by 8 to 14%. Another learned potential led DFT to a barrier over 0.1 eV lower in 2 of 27 (by 4 to 5%), and to such a deeper minimum in 1 of 28 (by 7% of its binding). Cells about twice as large moved 10 barriers by 0.05 eV on average (1.5% of their mean, but 45% of the smallest), and their binding energies by up to 7%, though the cases that depend most on the k-mesh weren't among them. In 4 cases VASP, on the same structures, differed by up to 0.02 eV in the barrier (at most 8%) and up to 0.13 eV in the binding energy (29% of that one).", "definitions": "A minimum counts if the guest has pulled none of the sheet's atoms from its place and lies within 3.1 Å of the defect's axis, or else only where no other was found. A landing is the lowest such one that an atom dropped from that side relaxed into, which can lie within the sheet, or at which the proposed paths stopped at over 0.5 Å from the middle on that side, if the way from there has the same top. A barrier is the path's top over that landing, so it leaves out the energy to get away again afterwards. The binding energy is the free atom's and the empty sheet's, less that of the deepest minimum that counts, which needn't lie on the path. A height is over the sheet's middle plane, as that lies about the atom. The solid metal is bcc Nb.", "empty_sheet": {"cell": "O3B35N33", "unstrained_lattice_constant_A": 2.499, "faces_are_alike": true, "widest_straight_channel_radius_to_the_nuclei_A": 1.54, "buckling_A": 0.01, "cell_moment_muB": {"r²SCAN+rVV10": 0.0, "HSE06+rVV10": 0.0, "rev-vdW-DF2": 0.0, "RPBE": 0.0}, "highest_filled_and_lowest_empty_level_from_the_upper_vacuum_eV": {"r²SCAN+rVV10": [-6.14, -0.83], "HSE06+rVV10": [-6.69, -1.02]}, "about": "This is the lowest form that was found from starts near the plain cut. One whose atoms have hopped to other sites could be lower.", "largest_move_as_the_opening_relaxed_A": 0.1}, "free_atom_moment_muB": {"r²SCAN+rVV10": 5.0, "HSE06+rVV10": 5.0, "rev-vdW-DF2": 5.0, "RPBE": 5.0}, "outcome": "A trap lies on the path, out of which the atom has to climb about 1.8 eV in r²SCAN+rVV10, more than the barrier from above. In r²SCAN+rVV10 the cell's moment is 5 μB at the upper landing and 1 at the top, so the barrier assumes that the spin changes freely on the way. In its deepest minimum the guest has opened a bond of the sheet, and pushed one O 2.4 Å from its site. That minimum still counts, as each atom keeps at least half of its bonds.", "energies": {"barrier_from_above_eV": {"r²SCAN+rVV10": 1.53, "HSE06+rVV10": 1.48, "rev-vdW-DF2": 0.76, "RPBE": 0.88}, "binding_energy_eV": {"r²SCAN+rVV10": 1.15, "HSE06+rVV10": 1.06, "rev-vdW-DF2": 1.84, "RPBE": 1.09}, "top_over_the_free_atom_eV": {"r²SCAN+rVV10": 0.63, "HSE06+rVV10": 0.67, "rev-vdW-DF2": -0.15, "RPBE": 0.63}, "top_over_the_deepest_minimum_eV": {"r²SCAN+rVV10": 1.79, "HSE06+rVV10": 1.73, "rev-vdW-DF2": 1.69, "RPBE": 1.73}, "deepest_minimum_over_the_solid_metal_eV": {"r²SCAN+rVV10": 5.61}, "top_over_the_solid_metal_eV": {"r²SCAN+rVV10": 7.4}, "deepest_minimum_over_an_adatom_on_the_perfect_sheet_eV": {"r²SCAN+rVV10": -0.22, "HSE06+rVV10": -0.14, "rev-vdW-DF2": -0.81, "RPBE": -0.63}, "top_over_an_adatom_on_the_perfect_sheet_eV": {"r²SCAN+rVV10": 1.56, "HSE06+rVV10": 1.59, "rev-vdW-DF2": 0.89, "RPBE": 1.1}}, "agreement": {"barrier_from_above": "The 4 functionals span 0.77 eV (50% of r²SCAN+rVV10's value), and agree on the sign.", "binding_energy": "The 4 functionals span 0.78 eV (68% of r²SCAN+rVV10's value), and agree on the sign.", "top_over_the_free_atom": "The 4 functionals span 0.82 eV (130% of r²SCAN+rVV10's value), and differ in sign."}, "landing_from_above": {"height_A": 2.15, "nearest_neighbours_A": {"O": [2.28]}, "guest_hirshfeld_moment_muB": 4.41, "guest_bader_charge_e": 0.17, "largest_move_of_a_sheet_atom_A": 0.11, "cell_moment_muB": {"r²SCAN+rVV10": 5.0, "HSE06+rVV10": 5.0, "rev-vdW-DF2": 5.0, "RPBE": 5.0}, "highest_filled_and_lowest_empty_level_from_the_upper_vacuum_eV": {"r²SCAN+rVV10": [-3.05, -1.96], "HSE06+rVV10": [-3.47, -1.67]}}, "deepest_minimum": {"height_A": -1.09, "nearest_neighbours_A": {"O": [1.83, 2.31, 2.31], "B": [2.18, 2.22]}, "guest_hirshfeld_moment_muB": 0.75, "guest_bader_charge_e": 1.28, "sheet_bonds_opened": ["B–O from 1.37 to 2.91 Å"], "largest_move_of_a_sheet_atom_A": 2.44, "cell_moment_muB": {"r²SCAN+rVV10": 1.0, "HSE06+rVV10": 1.0, "rev-vdW-DF2": 1.0, "RPBE": 1.0}, "highest_filled_and_lowest_empty_level_from_the_upper_vacuum_eV": {"r²SCAN+rVV10": [-3.46, -2.09], "HSE06+rVV10": [-3.88, -1.69]}}, "top_of_the_path": {"height_A": -0.08, "nearest_neighbours_A": {"O": [1.93, 2.13, 2.24], "B": [2.12, 2.27, 2.38], "N": [2.35]}, "guest_hirshfeld_moment_muB": 0.8, "guest_bader_charge_e": 1.45, "sheet_bonds_opened": ["B–O from 1.37 to 2.92 Å"], "largest_move_of_a_sheet_atom_A": 2.25, "cell_moment_muB": {"r²SCAN+rVV10": 1.0, "HSE06+rVV10": 1.0, "rev-vdW-DF2": 1.0, "RPBE": 1.0}, "highest_filled_and_lowest_empty_level_from_the_upper_vacuum_eV": {"r²SCAN+rVV10": [-3.3, -2.08], "HSE06+rVV10": [-3.74, -1.71]}, "energy_of_bending_the_sheet_alone_eV": 7.61}, "path": {"about": "From above to below, in r²SCAN+rVV10. Energies count from the landing from above, and the images' include the smearing's entropy.", "steps": [{"minimum_eV": 0.0, "height_A": 2.15, "nearest_neighbours_A": {"O": [2.28]}}, {"hop": "climbed", "top_eV": 1.53, "images_height_A": [2.15, 2.15, 1.59, 1.44, 1.12, 0.67, -0.08, -0.96, -1.09], "images_eV": [0.0, 0.01, 0.17, 0.47, 0.85, 1.37, 1.53, -0.02, -0.26], "images_cell_moment_muB": [5.0, 5.0, 3.0, 3.0, 3.0, 1.0, 1.0, 1.0, 1.0]}, {"minimum_eV": -0.26, "height_A": -1.09, "nearest_neighbours_A": {"O": [1.83, 2.31, 2.31], "B": [2.18, 2.22]}}, {"hop": "climbed", "top_eV": 0.6, "images_height_A": [-1.09, -1.03, -0.76, -0.34, 0.0], "images_eV": [-0.26, -0.17, 0.1, 0.6, 0.48], "images_cell_moment_muB": [1.0, 1.0, 1.0, 1.0, 1.0]}, {"minimum_eV": 0.48, "height_A": 0.0, "nearest_neighbours_A": {"O": [2.03, 2.03, 2.2], "B": [2.1, 2.1], "N": [2.25]}}, {"hop": "climbed", "top_eV": 0.6, "images_height_A": [0.0, 0.34, 0.74, 1.07, 1.09], "images_eV": [0.48, 0.6, 0.11, -0.25, -0.26], "images_cell_moment_muB": [1.0, 1.0, 1.0, 1.0, 1.0]}, {"minimum_eV": -0.26, "height_A": 1.09, "nearest_neighbours_A": {"O": [1.83, 2.31, 2.31], "B": [2.18, 2.22]}}, {"hop": "a copy of another by symmetry", "top_eV": 1.53, "images_height_A": [1.09, 0.96, 0.08, -0.67, -1.12, -1.44, -1.59, -2.15, -2.15], "images_eV": [-0.26, -0.02, 1.53, 1.37, 0.85, 0.47, 0.17, 0.01, 0.0], "images_cell_moment_muB": [1.0, 1.0, 1.0, 1.0, 3.0, 3.0, 3.0, 5.0, 5.0]}, {"minimum_eV": 0.0, "height_A": -2.15, "nearest_neighbours_A": {"O": [2.28]}}], "crosses_this_far_from_the_axis_A": 0.7}, "structures": {"about": "Cartesian positions in Å, from r²SCAN+rVV10, of the guest and of 24 of the sheet's atoms about its way.", "cell": [[14.996, 0.0, 0.0], [-7.498, 12.987, 0.0], [0.0, 0.0, 14.0]], "empty": ["O 1.34 -0.77 0.00", "B -1.22 2.17 0.00", "O 0.00 1.54 0.00", "N -1.25 3.62 0.00", "B 1.27 -2.14 0.00", "N 2.51 -2.89 0.00", "B 2.49 -0.03 0.00", "N 3.76 -0.73 0.00", "B 1.22 2.17 0.00", "N 2.46 1.42 0.00", "B 0.00 4.34 0.00", "N 1.25 3.62 0.00", "B 3.76 -2.17 0.00", "B 3.72 2.15 0.00", "N -3.76 -0.73 0.00", "B -3.76 -2.17 0.00", "N -2.51 -2.89 0.00", "B -2.49 -0.03 0.00", "O -1.34 -0.77 0.00", "B -3.72 2.15 0.00", "N -2.46 1.42 0.00", "B 0.00 -4.30 0.00", "B -1.27 -2.14 0.00", "N 0.00 -2.84 0.00"], "landing_from_above": ["Nb 0.50 -0.29 2.18", "O 1.33 -0.77 0.11", "B -1.22 2.18 -0.01", "O 0.00 1.54 -0.01", "N -1.25 3.62 -0.01", "B 1.27 -2.17 0.07", "N 2.51 -2.89 0.02", "B 2.51 -0.02 0.07", "N 3.76 -0.72 0.01", "B 1.22 2.18 0.00", "N 2.46 1.43 0.00", "B 0.00 4.34 -0.01", "N 1.25 3.62 -0.01", "B 3.76 -2.17 0.02", "B 3.73 2.16 0.00", "N -3.76 -0.73 -0.01", "B -3.76 -2.17 -0.01", "N -2.51 -2.89 -0.01", "B -2.50 -0.03 -0.01", "O -1.33 -0.77 -0.01", "B -3.72 2.15 -0.01", "N -2.46 1.42 -0.02", "B 0.00 -4.31 0.00", "B -1.28 -2.15 0.00", "N 0.00 -2.85 0.01"], "deepest_minimum": ["Nb 0.54 -0.37 -1.50", "O 2.21 -0.05 -2.17", "B -1.22 2.17 -0.14", "O 0.02 1.53 -0.30", "N -1.25 3.59 -0.01", "B 1.18 -2.21 -0.52", "N 2.46 -2.90 -0.31", "B 2.57 0.08 -0.72", "N 3.74 -0.72 -0.30", "B 1.28 2.21 -0.12", "N 2.49 1.49 -0.20", "B -0.01 4.33 0.08", "N 1.24 3.62 0.11", "B 3.71 -2.16 -0.26", "B 3.74 2.17 0.00", "N -3.76 -0.75 0.03", "B -3.78 -2.19 0.14", "N -2.53 -2.91 0.19", "B -2.51 -0.06 -0.10", "O -1.34 -0.83 -0.22", "B -3.73 2.13 -0.05", "N -2.45 1.39 -0.14", "B -0.02 -4.34 0.12", "B -1.30 -2.24 0.00", "N -0.04 -2.90 -0.01"], "top_of_the_path": ["Nb 0.70 -0.09 -0.70", "O 1.91 -0.45 -2.16", "B -1.30 2.28 -0.43", "O -0.13 1.85 -1.04", "N -1.28 3.65 -0.04", "B 1.20 -2.13 0.13", "N 2.47 -2.86 0.03", "B 2.77 0.00 -1.15", "N 3.86 -0.76 -0.57", "B 1.21 2.23 -0.50", "N 2.47 1.46 -0.72", "B -0.01 4.34 0.04", "N 1.23 3.61 -0.05", "B 3.74 -2.16 -0.19", "B 3.72 2.14 -0.31", "N -3.73 -0.73 0.05", "B -3.76 -2.18 0.18", "N -2.52 -2.92 0.27", "B -2.49 -0.03 -0.08", "O -1.30 -0.81 0.01", "B -3.73 2.15 -0.05", "N -2.46 1.42 -0.22", "B -0.02 -4.36 0.33", "B -1.28 -2.23 0.23", "N -0.03 -2.92 0.34"]}, "run_times": ["relaxation with r²SCAN+rVV10 in our DFT code (2 atoms): 4 s on 8 vCPUs (AMD EPYC).", "starting structures, relaxed by the learned potential PET-MAD-S 1.6 (71 atoms): 59 s on 4 vCPUs (AMD EPYC).", "r²SCAN+rVV10 relaxations in our DFT code, with searches for lower electronic states, 10 runs (71 to 72 atoms): 30 to 1,759 s each on 16 vCPUs (AMD EPYC, Intel Xeon).", "a search for resting places and paths, by the learned potential PET-MAD-S 1.6 (72 atoms): 1,118 s on 8 vCPUs (AMD EPYC).", "r²SCAN+rVV10 climbing elastic band in our DFT code, with a search for lower electronic states at its top, 3 runs (72 atoms): 797 to 3,155 s each on 16 vCPUs (AMD EPYC, Intel Xeon).", "single points in our DFT code, with searches for lower electronic states, by r²SCAN+rVV10, rev-vdW-DF2, RPBE, 5 runs (1 to 72 atoms): 58 to 263 s each on 16 vCPUs (AMD EPYC, Intel Xeon).", "HSE06+rVV10 single point in our DFT code, started from r²SCAN+rVV10's, with searches for lower electronic states, 4 runs (1 to 72 atoms): 25 to 42 s each on one H100.", "single points in our DFT code, with searches for lower electronic states, by r²SCAN+rVV10 (71 atoms): 67 s on 16 vCPUs (AMD EPYC).", "HSE06+rVV10 single point in our DFT code, started from r²SCAN+rVV10's, with searches for lower electronic states (71 atoms): 20 s on one H200.", "r²SCAN+rVV10 relaxation of the solid metal in our DFT code (1 atoms): 9 s on 8 vCPUs (AMD EPYC)."]}